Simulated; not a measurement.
{"formula": "Tl2Zr(PO4)2", "space_group": "P-3", "property": "band gap", "method": {"name": "HSE06, without phonons or spin–orbit coupling, but for the values that name the coupling", "program": "dft", "known_error": "In our tests on 56 compounds of Tl, Pb or Bi, HSE06 without spin–orbit coupling missed the measured gap by 0.5 eV on average, and was usually too wide."}, "notes": ["HSE06's band edges were sought on its k-mesh, at points where the ground state's bands lie at or near their edges, and where its own levels pointed to a narrower gap. So a place that symmetry doesn't fix is usually taken from those bands, and is only rough.", "The change that spin–orbit coupling makes to the gap is from HSE06 made self-consistent with it.", "In our tests on 16 gaps under 4 eV, HSE06 with the coupling was 0.2 eV narrower than measured on average, and it can be 1 eV narrower in an ionic crystal.", "Coordinates of k are in the reciprocal axes of the conventional cell."], "values": {"band_gap_eV": 5.25, "gap_type": "indirect", "valence_top_at": "near k = (0.33, 0.25, 0.17)", "conduction_bottom_at": "M", "least_direct_gap_eV": 5.3, "least_direct_gap_at": "M", "band_gap_with_spin_orbit_eV": 5.08, "least_direct_gap_with_spin_orbit_eV": 5.12}, "structure": {"cell": {"a": 5.23, "c": 9.323}, "sites": [["Tl", "2d", "1/3", "2/3", 0.3549], ["Zr", "1a", 0, 0, 0], ["P", "2d", "1/3", "2/3", 0.8133], ["O", "2d", "1/3", "2/3", 0.6503], ["O", "6g", 0.097, 0.3613, 0.8702]], "relaxed_in": "r²SCAN", "starting_structure": "a calculated one, made by putting other elements into a structure from the Materials Project or the Crystallography Open Database and relaxing it with the learned potential PET-OMat"}, "ground_state": {"method": "r²SCAN", "program": "dft", "energy_above_hull_meV_per_atom": 16, "band_gap_eV": 4.41, "band_gap_with_spin_orbit_eV": 4.23, "magnetic_order": "none"}, "run_times": {"this_property": ["HSE06 single point with band energies, 2 runs (13 atoms, 32 k-points): 21 s (bands at 1 k-point) and 23 s (bands at 2 k-points) on 16 vCPUs (Intel Xeon).", "HSE06+SOC single point with band energies (13 atoms, 32 k-points, bands at 1 k-point): 1.7 min on 16 vCPUs (Intel Xeon).", "Together these used 39 vCPU-minutes."]}}